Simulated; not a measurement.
{"formula": "MgHgS2", "space_group": "P-4m2", "property": "elastic stiffness", "method": {"name": "r²SCAN, from the stresses under strains of about 1% with the atoms relaxed, at 0 K", "program": "dft", "known_error": "In our tests of r²SCAN on semiconductors and insulators without moments, the bulk modulus was typically 6% from the measured one (167 crystals), and the shear modulus 4%, mostly too high (57)."}, "notes": ["The constants are the independent ones, in Voigt's notation, with x along a and y in the plane of a and b.", "The first three moduli are a polycrystal's, as Hill's means of Reuss's and Voigt's bounds, and they give the sound speeds and the Debye temperature. The hydrostatic bulk modulus is a single crystal's, in the limit of zero pressure. The minimum conductivity is Cahill's estimate of what vibrations alone would carry in the same solid fully disordered, at high temperature, and isn't the crystal's.", "An elastically stable crystal can still have unstable vibrations.", "The values leave out spin–orbit coupling.", "The remaining notes are on the crystal's structure and ground state.", "The gap in r²SCAN is typically 20 to 30% too narrow, by our tests."], "structure": {"cell": {"a": 4.121, "c": 5.711}, "sites": [["Mg", "1a", 0, 0, 0], ["Hg", "1c", 0.5, 0.5, 0.5], ["S", "2g", 0, 0.5, 0.233]], "relaxed_in": "r²SCAN", "starting_structure": "a calculated one, made by putting other elements into a structure from the Materials Project or the Crystallography Open Database and relaxing it with the learned potential PET-OMat"}, "values": {"bulk_modulus_GPa": 58.8, "shear_modulus_GPa": 17.3, "young_modulus_GPa": 47.3, "poisson_ratio": 0.37, "elastically_stable": true, "elastic_constants_GPa": {"C11": 90.3, "C12": 37.3, "C13": 52.0, "C33": 67.3, "C44": 25.2, "C66": 10.3}, "density_g_per_cm3": 4.95, "hydrostatic_bulk_modulus_GPa": 58.7, "bulk_modulus_bounds_GPa": [58.7, 58.9], "shear_modulus_bounds_GPa": [15.4, 19.2], "universal_anisotropy_index": 1.3, "bulk_over_shear_modulus": 3.4, "young_moduli_along_x_y_z_GPa": [50.0, 50.0, 24.9], "linear_compressibilities_along_x_y_z_per_TPa": [4.81, 4.81, 7.42], "longitudinal_sound_speed_km_per_s": 4.07, "transverse_sound_speed_km_per_s": 1.87, "mean_sound_speed_km_per_s": 2.11, "debye_temperature_K": 217, "minimum_lattice_thermal_conductivity_W_per_m_K": 0.52}, "ground_state": {"method": "r²SCAN", "program": "dft", "energy_above_hull_meV_per_atom": 37, "magnetic_order": "none"}, "run_times": {"this_property": ["r²SCAN relaxation in a fixed cell for the elastic constants, 5 runs (4 atoms, 245 k-points): from 10 s (2 steps) to 35 s (3 steps) on 4 vCPUs, summing to 1.8 min."]}}